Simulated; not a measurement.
{"formula": "K5AlW6O22", "space_group": "C2", "property": "electric field gradients and quadrupole couplings", "method": {"name": "r²SCAN", "program": "dft", "known_error": "In our tests on 74 crystals, 83 quadrupole couplings of various elements lay typically 10% from the measured ones, and within 25% four times in five, though small ones can be far off."}, "notes": ["The gradients are for atoms at rest. Vzz is the tensor's principal value of largest size. A coupling is the size of eQVzz/h, for the isotope's tabulated quadrupole moment Q (Stone, IAEA, INDC(NDS)-0833, 2021). A site's number counts its element's sites in the structure's order.", "Spin–orbit coupling is left out, which can move the gradients at and beside W. In our tests it moved some heavy elements' by next to nothing, and Bi's in Bi₂Se₃ by over half.", "We haven't compared a gradient at W1, W2, W3, W4, W5 and W6 with measurement, so the known error doesn't cover it.", "The remaining notes are on the crystal's structure and ground state.", "In a wide-gap oxide of Ti, V, Nb, Ta, Mo or W, the gap in r²SCAN is typically 0 to 15% below the measured edge of absorption, by our tests."], "caution": "Some of these results are doubtful; see the notes after them.", "structure": {"cell": {"a": 13.55, "b": 7.745, "c": 20.307, "beta": 99.69}, "sites": [["K", "2a", 0, 0, 0], ["K", "2b", 0, 0.3538, 0.5], ["K", "4c", 0.0421, 0.1989, 0.2966], ["K", "4c", 0.0891, 0.6232, 0.8012], ["K", "4c", 0.1642, 0.8647, 0.1785], ["K", "4c", 0.1893, 0.9383, 0.6722], ["Al", "2a", 0, 0.4675, 0], ["Al", "2b", 0, 0.837, 0.5], ["W", "4c", 0.0788, 0.7229, 0.3554], ["W", "4c", 0.1381, 0.0734, 0.8644], ["W", "4c", 0.1517, 0.3767, 0.1437], ["W", "4c", 0.2053, 0.4118, 0.6373], ["W", "4c", 0.2262, 0.6778, 0.9966], ["W", "4c", 0.2276, 0.0435, 0.4978], ["O", "4c", -0.001, 0.8652, 0.3043], ["O", "4c", 0.0176, 0.7168, 0.4304], ["O", "4c", 0.0325, 0.9428, 0.8652], ["O", "4c", 0.0458, 0.5252, 0.3177], ["O", "4c", 0.0569, 0.3435, 0.0677], ["O", "4c", 0.0951, 0.5407, 0.1824], ["O", "4c", 0.0956, 0.5992, 0.9758], ["O", "4c", 0.1036, 0.2687, 0.6296], ["O", "4c", 0.1089, 0.966, 0.5219], ["O", "4c", 0.1125, 0.2495, 0.8102], ["O", "4c", 0.1391, 0.1784, 0.9501], ["O", "4c", 0.1389, 0.1963, 0.1934], ["O", "4c", 0.1641, 0.5312, 0.5541], ["O", "4c", 0.1721, 0.9237, 0.4082], ["O", "4c", 0.1949, 0.5743, 0.6952], ["O", "4c", 0.199, 0.57, 0.4217], ["O", "4c", 0.1988, 0.7636, 0.3115], ["O", "4c", 0.2064, 0.9244, 0.8122], ["O", "4c", 0.1996, 0.2609, 0.4785], ["O", "4c", 0.2065, 0.8953, 0.0164], ["O", "4c", 0.2189, 0.5623, 0.0868], ["O", "4c", 0.2414, 0.1975, 0.0845]], "relaxed_in": "r²SCAN", "starting_structure": "a calculated one from the Materials Cloud three-dimensional crystals database, as copied in the data set Massive Atomic Diversity"}, "values": {"sites": {"K1": {"Vzz_1e21_V_per_m2": -2.41, "asymmetry": 0.37, "isotope": "39K", "quadrupole_coupling_size_MHz": 3.52, "highest_NQR_line_MHz": 1.8}, "K2": {"Vzz_1e21_V_per_m2": -2.35, "asymmetry": 0.19, "isotope": "39K", "quadrupole_coupling_size_MHz": 3.43, "highest_NQR_line_MHz": 1.72}, "K3": {"Vzz_1e21_V_per_m2": 3.13, "asymmetry": 0.53, "isotope": "39K", "quadrupole_coupling_size_MHz": 4.56, "highest_NQR_line_MHz": 2.38}, "K4": {"Vzz_1e21_V_per_m2": -1.71, "asymmetry": 0.86, "isotope": "39K", "quadrupole_coupling_size_MHz": 2.49, "highest_NQR_line_MHz": 1.39}, "K5": {"Vzz_1e21_V_per_m2": -2.68, "asymmetry": 0.54, "isotope": "39K", "quadrupole_coupling_size_MHz": 3.91, "highest_NQR_line_MHz": 2.05}, "K6": {"Vzz_1e21_V_per_m2": -2.14, "asymmetry": 0.26, "isotope": "39K", "quadrupole_coupling_size_MHz": 3.12, "highest_NQR_line_MHz": 1.58}, "Al1": {"Vzz_1e21_V_per_m2": -1.41, "asymmetry": 0.1, "Vzz_axis": "at 36° to its shortest bond (to O)", "isotope": "27Al", "quadrupole_coupling_size_MHz": 4.99, "highest_NQR_line_MHz": 1.49}, "Al2": {"Vzz_1e21_V_per_m2": -1.53, "asymmetry": 0.41, "Vzz_axis": "at 35° to its shortest bond (to O)", "isotope": "27Al", "quadrupole_coupling_size_MHz": 5.41, "highest_NQR_line_MHz": 1.57}, "W1": {"Vzz_1e21_V_per_m2": 20.5, "asymmetry": 0.6}, "W2": {"Vzz_1e21_V_per_m2": 19.2, "asymmetry": 0.2}, "W3": {"Vzz_1e21_V_per_m2": 24.8, "asymmetry": 0.76}, "W4": {"Vzz_1e21_V_per_m2": 18.0, "asymmetry": 0.28}, "W5": {"Vzz_1e21_V_per_m2": 37.6, "asymmetry": 0.17}, "W6": {"Vzz_1e21_V_per_m2": 37.0, "asymmetry": 0.17}, "O1": {"Vzz_1e21_V_per_m2": 2.07, "asymmetry": 0.18, "isotope": "17O", "quadrupole_coupling_size_MHz": 1.28, "highest_NQR_line_MHz": 0.382}, "O2": {"Vzz_1e21_V_per_m2": 4.48, "asymmetry": 0.11, "isotope": "17O", "quadrupole_coupling_size_MHz": 2.77, "highest_NQR_line_MHz": 0.829}, "O3": {"Vzz_1e21_V_per_m2": 2.27, "asymmetry": 0.86, "isotope": "17O", "quadrupole_coupling_size_MHz": 1.41, "highest_NQR_line_MHz": 0.38}, "O4": {"Vzz_1e21_V_per_m2": 2.88, "asymmetry": 0.58, "isotope": "17O", "quadrupole_coupling_size_MHz": 1.78, "highest_NQR_line_MHz": 0.506}, "O5": {"Vzz_1e21_V_per_m2": 4.36, "asymmetry": 0.51, "isotope": "17O", "quadrupole_coupling_size_MHz": 2.7, "highest_NQR_line_MHz": 0.773}, "O6": {"Vzz_1e21_V_per_m2": 2.39, "asymmetry": 0.39, "isotope": "17O", "quadrupole_coupling_size_MHz": 1.48, "highest_NQR_line_MHz": 0.432}, "O7": {"Vzz_1e21_V_per_m2": 4.02, "asymmetry": 0.42, "isotope": "17O", "quadrupole_coupling_size_MHz": 2.49, "highest_NQR_line_MHz": 0.724}, "O8": {"Vzz_1e21_V_per_m2": -2.42, "asymmetry": 1.0, "isotope": "17O", "quadrupole_coupling_size_MHz": 1.5, "highest_NQR_line_MHz": 0.396}, "O9": {"Vzz_1e21_V_per_m2": 4.11, "asymmetry": 0.38, "isotope": "17O", "quadrupole_coupling_size_MHz": 2.54, "highest_NQR_line_MHz": 0.743}, "O10": {"Vzz_1e21_V_per_m2": -1.92, "asymmetry": 0.22, "isotope": "17O", "quadrupole_coupling_size_MHz": 1.19, "highest_NQR_line_MHz": 0.352}, "O11": {"Vzz_1e21_V_per_m2": -3.41, "asymmetry": 0.9, "isotope": "17O", "quadrupole_coupling_size_MHz": 2.11, "highest_NQR_line_MHz": 0.567}, "O12": {"Vzz_1e21_V_per_m2": 2.96, "asymmetry": 0.41, "isotope": "17O", "quadrupole_coupling_size_MHz": 1.83, "highest_NQR_line_MHz": 0.533}, "O13": {"Vzz_1e21_V_per_m2": -3.1, "asymmetry": 0.99, "isotope": "17O", "quadrupole_coupling_size_MHz": 1.92, "highest_NQR_line_MHz": 0.509}, "O14": {"Vzz_1e21_V_per_m2": -2.12, "asymmetry": 0.45, "isotope": "17O", "quadrupole_coupling_size_MHz": 1.31, "highest_NQR_line_MHz": 0.379}, "O15": {"Vzz_1e21_V_per_m2": -2.0, "asymmetry": 0.57, "isotope": "17O", "quadrupole_coupling_size_MHz": 1.24, "highest_NQR_line_MHz": 0.351}, "O16": {"Vzz_1e21_V_per_m2": -3.73, "asymmetry": 0.41, "isotope": "17O", "quadrupole_coupling_size_MHz": 2.31, "highest_NQR_line_MHz": 0.671}, "O17": {"Vzz_1e21_V_per_m2": -3.46, "asymmetry": 0.93, "isotope": "17O", "quadrupole_coupling_size_MHz": 2.14, "highest_NQR_line_MHz": 0.573}, "O18": {"Vzz_1e21_V_per_m2": 3.5, "asymmetry": 1.0, "isotope": "17O", "quadrupole_coupling_size_MHz": 2.16, "highest_NQR_line_MHz": 0.573}, "O19": {"Vzz_1e21_V_per_m2": 2.03, "asymmetry": 0.27, "isotope": "17O", "quadrupole_coupling_size_MHz": 1.25, "highest_NQR_line_MHz": 0.371}, "O20": {"Vzz_1e21_V_per_m2": 2.28, "asymmetry": 0.18, "isotope": "17O", "quadrupole_coupling_size_MHz": 1.41, "highest_NQR_line_MHz": 0.42}, "O21": {"Vzz_1e21_V_per_m2": -2.5, "asymmetry": 0.48, "isotope": "17O", "quadrupole_coupling_size_MHz": 1.55, "highest_NQR_line_MHz": 0.446}, "O22": {"Vzz_1e21_V_per_m2": -3.19, "asymmetry": 0.57, "isotope": "17O", "quadrupole_coupling_size_MHz": 1.98, "highest_NQR_line_MHz": 0.561}}}, "ground_state": {"method": "r²SCAN", "program": "dft", "energy_above_hull_meV_per_atom": 11, "magnetic_order": "none"}, "notes_on_the_results": {"notes": ["By Löwdin's projections, Al1's p orbital along the axis of Vzz holds 0.40 electrons, and the two across it 0.40 each on average; Al2's p orbital along the axis of Vzz holds 0.41 electrons, and the two across it 0.40 each on average. These counts move charge from anions to cations, so they compare only between sites with like neighbours, and to about 0.03 electron. In our tests an imbalance of under 0.2 electron followed the gradient poorly.", "Where the asymmetry is near 1, Vzz's sign and axis say little."]}, "run_times": {"this_property": ["r²SCAN single point with electric field gradients (68 atoms, 50 k-points): 1.7 min on 16 vCPUs (Intel Xeon).", "r²SCAN single point (68 atoms, 50 k-points): 3.2 min on 16 vCPUs (Intel Xeon).", "Together these used 79 vCPU-minutes."]}}